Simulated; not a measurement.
{"formula": "Zn(NO3)2·2H2O", "space_group": "P2_1/c", "property": "spin–orbit splittings at the band edges", "method": {"name": "r²SCAN with spin–orbit coupling", "program": "dft", "known_error": "In our tests on 11 semiconductors with no atom heavier than tellurium, r²SCAN's split-off energies were typically 5% under the measured ones (in Carrier and Wei, arXiv:cond-mat/0403409), while its gaps are usually too narrow, and its spin splittings have had only one test against measurement (Sakano et al., arXiv:1205.3005)."}, "notes": ["The bands, and so the gap, were made self-consistent with spin–orbit coupling, with no atom moved.", "The crystal has an inversion, which with time reversal keeps every level twofold, so no band's spins are split.", "Coordinates of k are in the reciprocal axes of the conventional cell.", "The remaining notes are on the crystal's structure and ground state.", "The gap in r²SCAN+rVV10 is typically 20 to 30% too narrow, by our tests."], "structure": {"cell": {"a": 5.575, "b": 5.9, "c": 8.422, "beta": 90.69}, "sites": [["Zn", "2a", 0, 0, 0], ["N", "4e", 0.2541, 0.148, 0.3021], ["H", "4e", 0.2054, 0.6665, 0.1079], ["H", "4e", 0.4119, 0.7197, 0.5165], ["O", "4e", 0.0485, 0.111, 0.2423], ["O", "4e", 0.2406, 0.7551, 0.5092], ["O", "4e", 0.266, 0.2365, 0.93], ["O", "4e", 0.4366, 0.0765, 0.2416]], "relaxed_in": "r²SCAN+rVV10", "starting_structure": "a calculated one from the Alexandria database"}, "values": {"r²SCAN_gap_without_the_coupling_eV": 3.88, "r²SCAN_gap_with_the_coupling_eV": 3.87, "valence_top_at": "Γ", "conduction_bottom_at": "zone-boundary point k = (0, 0.5, 0.5)", "valence_spin_splitting_meV": 0, "valence_spin_splitting_coefficient_α_eV_Å": 0, "conduction_spin_splitting_meV": 0, "conduction_spin_splitting_coefficient_α_eV_Å": 0}, "ground_state": {"method": "r²SCAN+rVV10", "program": "dft", "energy_above_hull_meV_per_atom": 0, "magnetic_order": "none"}, "notes_on_the_results": {"notes": ["Without the coupling, neither edge is a threefold level that lies clear of the other bands, so no split-off energy is given."]}, "run_times": {"this_property": ["r²SCAN single point (30 atoms, 36 k-points): 18 s on 4 vCPUs (Intel Xeon).", "r²SCAN single point (30 atoms, 150 k-points): 11 s on 16 vCPUs (Intel Xeon).", "r²SCAN single point with band energies, 2 runs (30 atoms, 36 k-points): 11 s (bands at 19 k-points) and 21 s (bands at 97 k-points) on 16 vCPUs (Intel Xeon).", "r²SCAN+SOC single point with band energies (30 atoms, 36 k-points, with a search for the band edges over many further k-points): 10 s on 16 vCPUs (AMD EPYC).", "Together these used 15 vCPU-minutes."]}}